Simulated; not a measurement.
{"material": "amorphous B₀.₉Si₀.₁O₁.₁₃N₀.₂₈ on GaAs", "family": "amorphous insulators on silicon, germanium and other cubic channels", "design": {"channel": "GaAs", "host": "B", "guest": "Si", "share": 0.1, "nitrogen": 0.2}, "what": "one cell of amorphous B₀.₉Si₀.₁O₁.₁₃N₀.₂₈", "formula": "B50N16O63Si6", "method": "Quenched from the melt with the learned potential PET-MAD, which also gave the vibrations, and relaxed with its cell in r²SCAN (our DFT code). The gap with vibrations is from one snapshot, so its difference from the gap at rest is noisy. A gap is at Γ. It passes over one filled level for every 20 anions, and up to as many empty ones that are spread over fewer than ten atoms. The optical permittivity is from r²SCAN in VASP.", "check_against_measurements": {"summary": "This method failed its check, against internal photoemission from one group on 12 channels and photoemission from seven groups on silicon. Between channels, a change in the insulator's conduction edge over the channel's valence edge was 0.68 eV off (root mean square), where 0.5 was allowed and predicting no change gives 0.70. A change of insulator was 0.69 eV off for electrons, against 0.64, and 0.87 for holes, against 0.92. Without silica, both were about twice as far off as predicting no change. Against internal photoemission, the conduction edges of insulators other than silica lay 0.5 eV too low on silicon, on average, and 0.5 eV too high on germanium. Barriers for holes were 0.7 eV too high on average, and Al₂O₃'s and HfO₂'s on silicon 0.9 to 2.3 eV too high. Nine of the alloy channels weren't compared, SiGe among them. The channel's gap, which the barrier for electrons subtracts, is unchecked, as are the density, the permittivity and the bonds.", "properties": {}}, "caveats": ["By our own rule, a cell is partly crystallised if its cations' strongest Bragg peak is over half a perfect crystal's. Glassy ones have 0.15 to 0.4 of it, and some lie between.", "The hybrid's gaps of these glasses can miss those of real films by about 2 eV either way. Silica's is 9.9 eV against a measured 8.9 (Afanas'ev and Stesmans, 2000)."], "quench_ps": 14.1, "partly_crystallised": false, "density_g_cm3": 1.737, "optical_permittivity_zz": 2.188, "gap_ev": {"r2scan": 5.543, "hse06": 6.431, "dielectric_dependent_pbe0": 8.916, "dielectric_dependent_pbe0_with_vibrations": 8.639}, "cations": {"B": {"anions_around": 2.94, "median_bond_angstrom": 1.375}, "Si": {"anions_around": 4.0, "median_bond_angstrom": 1.624}}, "largest_force_left_ev_angstrom": 0.058, "structure_from_learned_potential": {"lattice_angstrom": [[12.158, 0.0, 0.0], [0.0, 12.158, 0.0], [0.0, 0.0, 12.158]], "sites_fractional": [["B", 0.617, 0.2422, 0.0284], ["O", 0.9544, 0.7416, 0.458], ["O", 0.3716, 0.6441, 0.6077], ["B", 0.9551, 0.6309, 0.4369], ["O", 0.8658, 0.801, 0.6703], ["N", 0.8776, 0.307, 0.3656], ["O", 0.9491, 0.0878, 0.487], ["O", 0.0529, 0.4015, 0.3778], ["B", 0.4011, 0.7326, 0.3747], ["B", 0.7954, 0.8428, 0.5911], ["O", 0.3649, 0.8484, 0.1051], ["O", 0.3242, 0.921, 0.8834], ["O", 0.687, 0.8232, 0.5956], ["O", 0.0043, 0.3626, 0.7439], ["B", 0.3337, 0.954, 0.1224], ["O", 0.0419, 0.8374, 0.1999], ["O", 0.9498, 0.0143, 0.8552], ["B", 0.2318, 0.0315, 0.4067], ["B", 0.776, 0.3028, 0.3871], ["O", 0.4499, 0.1457, 0.3324], ["N", 0.4353, 0.4839, 0.1782], ["O", 0.3378, 0.0477, 0.6786], ["B", 0.8007, 0.0521, 0.2165], ["B", 0.0254, 0.0272, 0.437], ["B", 0.3134, 0.3188, 0.7021], ["B", 0.1298, 0.8026, 0.6529], ["B", 0.5629, 0.7595, 0.2611], ["B", 0.783, 0.5369, 0.6962], ["O", 0.7378, 0.1206, 0.5192], ["O", 0.0489, 0.881, 0.62], ["B", 0.3845, 0.3819, 0.1854], ["O", 0.5845, 0.4612, 0.3409], ["B", 0.8983, 0.3743, 0.7149], ["O", 0.8628, 0.1185, 0.9843], ["B", 0.6507, 0.1865, 0.4879], ["O", 0.5472, 0.4104, 0.8282], ["B", 0.4854, 0.795, 0.7802], ["O", 0.0704, 0.0196, 0.0094], ["O", 0.7909, 0.1144, 0.7984], ["B", 0.0416, 0.9266, 0.2671], ["Si", 0.3006, 0.7379, 0.0637], ["O", 0.9798, 0.5935, 0.839], ["B", 0.9052, 0.6069, 0.0675], ["B", 0.5202, 0.4083, 0.9371], ["B", 0.0559, 0.6238, 0.7623], ["Si", 0.4411, 0.2024, 0.4548], ["O", 0.0451, 0.2283, 0.285], ["N", 0.4651, 0.3396, 0.446], ["O", 0.3949, 0.6467, 0.0703], ["N", 0.4136, 0.0345, 0.1663], ["O", 0.5697, 0.7414, 0.731], ["B", 0.3099, 0.8112, 0.8632], ["B", 0.3793, 0.1236, 0.7572], ["N", 0.6666, 0.2882, 0.4192], ["O", 0.8464, 0.577, 0.9783], ["N", 0.5734, 0.142, 0.0662], ["N", 0.0721, 0.0325, 0.2171], ["Si", 0.5006, 0.5517, 0.2868], ["O", 0.2298, 0.9858, 0.1023], ["O", 0.6367, 0.8382, 0.2314], ["O", 0.7753, 0.7859, 0.0881], ["B", 0.1232, 0.0144, 0.1067], ["B", 0.6049, 0.753, 0.6245], ["O", 0.4098, 0.6187, 0.3649], ["O", 0.577, 0.6506, 0.2371], ["N", 0.009, 0.9236, 0.3822], ["N", 0.2395, 0.7937, 0.616], ["B", 0.9769, 0.8086, 0.6761], ["N", 0.84, 0.9037, 0.497], ["B", 0.0606, 0.4576, 0.4767], ["B", 0.3113, 0.0563, 0.5719], ["B", 0.9808, 0.9774, 0.9584], ["O", 0.2531, 0.7509, 0.9394], ["B", 0.6043, 0.3426, 0.7595], ["Si", 0.8235, 0.04, 0.4584], ["N", 0.2622, 0.9696, 0.5034], ["O", 0.863, 0.4669, 0.6587], ["B", 0.8735, 0.5874, 0.8702], ["O", 0.5492, 0.1521, 0.5185], ["O", 0.33, 0.1533, 0.5124], ["N", 0.0589, 0.7355, 0.7231], ["O", 0.0278, 0.5656, 0.4907], ["O", 0.2003, 0.7053, 0.1435], ["N", 0.5112, 0.5066, 0.563], ["O", 0.7877, 0.5837, 0.7972], ["O", 0.3343, 0.2953, 0.1908], ["B", 0.726, 0.8519, 0.169], ["O", 0.6932, 0.5606, 0.6318], ["B", 0.3262, 0.7252, 0.6679], ["B", 0.9326, 0.8504, 0.4442], ["B", 0.9907, 0.3137, 0.3462], ["B", 0.2751, 0.8487, 0.5146], ["O", 0.2846, 0.0435, 0.3119], ["B", 0.8659, 0.0867, 0.8747], ["O", 0.9965, 0.6748, 0.0595], ["O", 0.4361, 0.0739, 0.8414], ["O", 0.8714, 0.5661, 0.168], ["B", 0.572, 0.3652, 0.3995], ["B", 0.4243, 0.9641, 0.8522], ["O", 0.9226, 0.8899, 0.9999], ["B", 0.7958, 0.1744, 0.0548], ["O", 0.1297, 0.547, 0.7266], ["N", 0.3592, 0.3765, 0.6183], ["O", 0.5095, 0.8925, 0.8331], ["B", 0.3855, 0.0784, 0.273], ["O", 0.1238, 0.0857, 0.4039], ["N", 0.796, 0.9487, 0.16], ["O", 0.4553, 0.4948, 0.9723], ["B", 0.0798, 0.1265, 0.2884], ["B", 0.6124, 0.4831, 0.6158], ["O", 0.8019, 0.1513, 0.1648], ["O", 0.8791, 0.5873, 0.3632], ["B", 0.4746, 0.6173, 0.5721], ["O", 0.3692, 0.2316, 0.7553], ["O", 0.729, 0.2563, 0.0167], ["B", 0.429, 0.5402, 0.0698], ["O", 0.1083, 0.4047, 0.5617], ["O", 0.3196, 0.7855, 0.4326], ["O", 0.2106, 0.3404, 0.7464], ["B", 0.753, 0.2184, 0.7772], ["O", 0.5458, 0.7033, 0.5431], ["B", 0.8421, 0.8799, 0.0735], ["Si", 0.1169, 0.417, 0.6951], ["O", 0.6443, 0.2418, 0.7916], ["Si", 0.07, 0.7119, 0.1638], ["O", 0.4744, 0.7981, 0.3196], ["B", 0.4964, 0.0889, 0.1113], ["O", 0.7994, 0.0529, 0.3292], ["O", 0.6298, 0.3774, 0.6559], ["N", 0.3704, 0.7594, 0.7738], ["O", 0.5496, 0.3309, 0.0103], ["O", 0.0343, 0.6286, 0.2609], ["B", 0.4374, 0.4075, 0.5472], ["O", 0.825, 0.2955, 0.7421], ["B", 0.9259, 0.5902, 0.2621]]}, "structure_after_r2scan": {"lattice_angstrom": [[12.236, 0.59, -0.05], [0.59, 12.015, -0.662], [-0.05, -0.662, 12.689]], "sites_fractional": [["B", 0.6001, 0.2136, 0.0253], ["O", 0.9593, 0.7291, 0.4108], ["O", 0.3887, 0.6833, 0.5985], ["B", 0.9641, 0.6151, 0.3956], ["O", 0.8726, 0.8222, 0.6383], ["N", 0.855, 0.3029, 0.374], ["O", 0.9407, 0.0838, 0.4791], ["O", 0.0373, 0.368, 0.384], ["B", 0.3989, 0.7443, 0.3849], ["B", 0.8036, 0.8403, 0.5543], ["O", 0.3368, 0.8644, 0.1248], ["O", 0.3713, 0.9391, 0.9247], ["O", 0.7074, 0.7957, 0.5448], ["O", 0.971, 0.4244, 0.7593], ["B", 0.3139, 0.9764, 0.1189], ["O", 0.058, 0.7982, 0.197], ["O", 0.9436, 0.9419, 0.879], ["B", 0.2241, 0.0369, 0.4021], ["B", 0.7561, 0.2967, 0.3994], ["O", 0.4375, 0.1472, 0.3412], ["N", 0.4694, 0.4936, 0.1777], ["O", 0.3115, 0.0808, 0.6773], ["B", 0.7864, 0.0404, 0.225], ["B", 0.0185, 0.0185, 0.4243], ["B", 0.2898, 0.349, 0.6966], ["B", 0.1343, 0.8355, 0.6419], ["B", 0.576, 0.7567, 0.3032], ["B", 0.7449, 0.5351, 0.7558], ["O", 0.7313, 0.1198, 0.5254], ["O", 0.0469, 0.9022, 0.5953], ["B", 0.4273, 0.3902, 0.1763], ["O", 0.5678, 0.453, 0.3616], ["B", 0.8819, 0.3711, 0.7769], ["O", 0.8704, 0.0827, 0.0014], ["B", 0.6401, 0.1861, 0.4957], ["O", 0.5744, 0.39, 0.8451], ["B", 0.4867, 0.8723, 0.7397], ["O", 0.0698, 0.9205, 0.0185], ["O", 0.8279, 0.0864, 0.8142], ["B", 0.0468, 0.8988, 0.2557], ["Si", 0.3331, 0.7429, 0.0588], ["O", 0.978, 0.6767, 0.8272], ["B", 0.9476, 0.5858, 0.0298], ["B", 0.5363, 0.3957, 0.9446], ["B", 0.0509, 0.6702, 0.7456], ["Si", 0.4305, 0.2094, 0.4629], ["O", 0.0123, 0.2015, 0.2748], ["N", 0.4479, 0.3467, 0.4615], ["O", 0.441, 0.6666, 0.0926], ["N", 0.3943, 0.0513, 0.1669], ["O", 0.5591, 0.8441, 0.6593], ["B", 0.3601, 0.8332, 0.8733], ["B", 0.3433, 0.1596, 0.7593], ["N", 0.6503, 0.2833, 0.4342], ["O", 0.8811, 0.5766, 0.9439], ["N", 0.553, 0.1214, 0.0584], ["N", 0.0664, 0.0001, 0.2076], ["Si", 0.5102, 0.5538, 0.3004], ["O", 0.2138, 0.021, 0.0892], ["O", 0.6461, 0.8303, 0.2752], ["O", 0.7671, 0.7536, 0.1205], ["B", 0.1143, 0.9812, 0.1008], ["B", 0.6122, 0.7693, 0.5854], ["O", 0.4069, 0.6295, 0.3626], ["O", 0.5975, 0.6435, 0.2802], ["N", 0.0106, 0.9115, 0.3656], ["N", 0.2466, 0.834, 0.618], ["B", 0.9811, 0.8366, 0.6496], ["N", 0.8409, 0.8991, 0.468], ["B", 0.0299, 0.4415, 0.4753], ["B", 0.2966, 0.0852, 0.5724], ["B", 0.9698, 0.9016, 0.9745], ["O", 0.3254, 0.7541, 0.9323], ["B", 0.6326, 0.3261, 0.7654], ["Si", 0.8182, 0.0394, 0.4518], ["N", 0.2528, 0.995, 0.502], ["O", 0.7797, 0.4286, 0.7801], ["B", 0.8907, 0.6239, 0.8512], ["O", 0.5412, 0.1533, 0.5183], ["O", 0.3231, 0.1736, 0.5195], ["N", 0.067, 0.7734, 0.7033], ["O", 0.005, 0.5554, 0.4745], ["O", 0.2311, 0.6833, 0.0995], ["N", 0.5003, 0.504, 0.5876], ["O", 0.8033, 0.6234, 0.7826], ["O", 0.3841, 0.3053, 0.1869], ["B", 0.7247, 0.8327, 0.2031], ["O", 0.6507, 0.5502, 0.7005], ["B", 0.3404, 0.7679, 0.6636], ["B", 0.9363, 0.8415, 0.4134], ["B", 0.9661, 0.2933, 0.3476], ["B", 0.2697, 0.8757, 0.5163], ["O", 0.2808, 0.0453, 0.3153], ["B", 0.8791, 0.0408, 0.8949], ["O", 0.0345, 0.6499, 0.0307], ["O", 0.3645, 0.1173, 0.8553], ["O", 0.9255, 0.5328, 0.1167], ["B", 0.5531, 0.3644, 0.4188], ["B", 0.4128, 0.0133, 0.8624], ["O", 0.8962, 0.8411, 0.0172], ["B", 0.7868, 0.1408, 0.061], ["O", 0.102, 0.5698, 0.7054], ["N", 0.3308, 0.4086, 0.6248], ["O", 0.5007, 0.9712, 0.7994], ["B", 0.3749, 0.0843, 0.2775], ["O", 0.1089, 0.0768, 0.3887], ["N", 0.7852, 0.9262, 0.1813], ["O", 0.488, 0.5003, 0.9842], ["B", 0.0637, 0.1015, 0.2788], ["B", 0.5887, 0.4685, 0.6517], ["O", 0.7837, 0.1289, 0.1666], ["O", 0.9245, 0.5629, 0.3034], ["B", 0.4868, 0.6207, 0.579], ["O", 0.3528, 0.2667, 0.7501], ["O", 0.7125, 0.2132, 0.0163], ["B", 0.4669, 0.5523, 0.0821], ["O", 0.0508, 0.3993, 0.5683], ["O", 0.3076, 0.8014, 0.4322], ["O", 0.1798, 0.3595, 0.7319], ["B", 0.8004, 0.1956, 0.7961], ["O", 0.573, 0.6727, 0.5429], ["B", 0.8248, 0.8435, 0.0959], ["Si", 0.08, 0.4384, 0.691], ["O", 0.6938, 0.2279, 0.7795], ["Si", 0.1069, 0.6801, 0.1347], ["O", 0.4825, 0.8042, 0.3565], ["B", 0.4738, 0.0951, 0.112], ["O", 0.7865, 0.0638, 0.3326], ["O", 0.6133, 0.3566, 0.6655], ["N", 0.3934, 0.8106, 0.7627], ["O", 0.5373, 0.3097, 0.0049], ["O", 0.0863, 0.5855, 0.2124], ["B", 0.4155, 0.4208, 0.562], ["O", 0.887, 0.2603, 0.7919], ["B", 0.9788, 0.5571, 0.2106]]}, "run_times": ["r²SCAN and HSE06 on the channel's crystal in our DFT code (8 atoms): 46 s on 16 vCPUs (Intel Xeon).", "melt, quench and vibrations of the glass with PET-MAD, 6 runs (135 atoms): 2,641 to 3,472 s each on 4 vCPUs (AMD EPYC).", "r²SCAN relaxation of the glass in our DFT code, 6 runs (135 atoms): 165 to 1,477 s each on 16 vCPUs (AMD EPYC, Intel Xeon).", "levels of the glass in our DFT code, once with HSE06 and twice with dielectric-dependent PBE0, 6 runs (135 atoms): 257 to 889 s each on 16 vCPUs (AMD EPYC, Intel Xeon).", "melt and quench of the insulator on the channel with PET-MAD, 10 runs (270 atoms): 627 to 1,609 s each on 16 vCPUs (AMD EPYC, Intel Xeon).", "r²SCAN relaxation of the stack in our DFT code, 10 runs (270 atoms): 295 to 1,028 s each on 16 vCPUs (AMD EPYC, Intel Xeon)."]}